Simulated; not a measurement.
{"formula": "MgCd2UO6", "space_group": "P2_1/c", "property": "band gap", "method": {"name": "HSE06, without phonons or spin–orbit coupling, but for the values that name the coupling", "program": "dft", "known_error": "In our three tests on gaps that end in an empty f level, HSE06 without spin–orbit coupling lay 0 to 1.1 eV above the measured optical gap."}, "notes": ["The change that spin–orbit coupling makes to the gap is from HSE06 made self-consistent with it.", "Coordinates of k are in the reciprocal axes of the conventional cell."], "structure": {"cell": {"a": 5.475, "b": 5.66, "c": 9.716, "beta": 124.13}, "sites": [["Mg", "2a", 0, 0, 0], ["Cd", "4e", 0.2401, 0.0484, 0.75], ["U", "2d", 0.5, 0, 0.5], ["O", "4e", 0.1304, 0.1921, 0.4401], ["O", "4e", 0.2526, 0.6945, 0.4383], ["O", "4e", 0.3618, 0.0575, 0.2491]], "relaxed_in": "r²SCAN", "starting_structure": "a calculated one from the Alexandria database"}, "values": {"band_gap_eV": 3.52, "gap_type": "indirect, but nearly direct", "valence_top_at": "zone-boundary point k = (0.5, 0, 0)", "conduction_bottom_at": "Γ", "least_direct_gap_eV": 3.54, "least_direct_gap_at": "zone-boundary point k = (0.5, 0, 0)", "band_gap_with_spin_orbit_eV": 3.32, "least_direct_gap_with_spin_orbit_eV": 3.34}, "ground_state": {"method": "r²SCAN", "program": "dft", "energy_above_hull_meV_per_atom": 11, "band_gap_eV": 1.97, "band_gap_with_spin_orbit_eV": 1.77, "magnetic_order": "none"}, "run_times": {"this_property": ["HSE06 single point with band energies, 2 runs (20 atoms): 42 s (18 k-points, bands at 1 k-point) and 3.1 min (40 k-points, bands at 6 k-points) on 16 vCPUs (Intel Xeon).", "HSE06+SOC single point with band energies (20 atoms, 18 k-points, bands at 1 k-point): 5.0 min on 32 vCPUs (Intel Xeon).", "Together these used 3.7 vCPU-hours."]}}